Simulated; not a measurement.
{"formula": "CsTa3O6(SeO3)2", "space_group": "P-3m1", "property": "the gap, split-off energies, and Rashba and valley splittings of an insulator", "method": {"name": "a study of the band edges with spin–orbit coupling, starting from the crystal as relaxed in r²SCAN", "program": "dft", "settings": {"functional": "r2SCAN"}, "run_in": "r²SCAN with spin–orbit coupling", "as_run": ["The DFT code calculated the crystal again in r²SCAN with spin–orbit coupling, self-consistently and with no atom moved."], "in_general": "The DFT code finds the band edges self-consistently with spin–orbit coupling, on the ground state's structure. A Rashba or other linear coefficient is half the slope at which the spins' branches part, from where time reversal joins them. In r²SCAN, split-off energies lie typically 5% under the measurements in Carrier and Wei (arXiv:cond-mat/0403409). One giant Rashba splitting matches Sakano's photoemission (arXiv:1205.3005). The gaps are too narrow. The DFT code gives the levels and spins. Our own scripts take their differences and slopes, and take the crystal field out of a split-off energy by Hopfield's model."}, "notes": ["The DFT code calculated the crystal again in r²SCAN with spin–orbit coupling, self-consistently and with no atom moved.", "The crystal has an inversion, which with time reversal keeps every level twofold, so no band's spins are split."], "values": {"band_gap_with_spin–orbit_coupling_in_r²SCAN_in_eV": 3.08, "split-off_energy_of_the_valence_edge_in_r²SCAN_in_eV": null, "spin_splitting_at_the_valence_edge_in_r²SCAN_in_meV": 0, "linear_coefficient_of_the_valence_edge's_spin_splitting_in_r²SCAN_in_eV_Å": 0, "share_of_Rashba's_pattern_in_the_valence_edge's_spins_in_r²SCAN_in_%": 0, "share_of_the_valence_edge's_spins_on_one_axis_in_r²SCAN_in_%": null, "overall_share_of_the_valence_edge's_spins_on_one_axis_in_r²SCAN_in_%": null, "split-off_energy_of_the_conduction_edge_in_r²SCAN_in_eV": 0.422, "spin_splitting_at_the_conduction_edge_in_r²SCAN_in_meV": 0, "linear_coefficient_of_the_conduction_edge's_spin_splitting_in_r²SCAN_in_eV_Å": 0, "share_of_Rashba's_pattern_in_the_conduction_edge's_spins_in_r²SCAN_in_%": 0, "share_of_the_conduction_edge's_spins_on_one_axis_in_r²SCAN_in_%": null, "overall_share_of_the_conduction_edge's_spins_on_one_axis_in_r²SCAN_in_%": null, "valley_splitting_of_the_valence_edge_in_r²SCAN_in_meV": 0}, "structure": {"cell": {"a": 5.549, "c": 10.662}, "sites": [["Cs", "1a", 0, 0, 0], ["Ta", "1b", 0, 0, 0.5], ["Ta", "2d", "1/3", "2/3", 0.3016], ["Se", "2d", "1/3", "2/3", 0.7501], ["O", "6i", 0.1658, 0.8342, 0.3918], ["O", "6i", 0.4925, 0.5075, 0.8233]], "relaxed_in": "r²SCAN", "starting_structure": "a measured one from the Crystallography Open Database"}, "notes_on_the_results": {"notes": ["Band gap with the coupling: 3.08 eV, direct, at Γ, against 3.16 eV without it.", "Without the coupling, the conduction edge at Γ has three levels within 206 meV. With it, the second pair of levels there lies 156 meV higher than the first, and the third 528 meV higher. That fits one threefold level which the crystal field has split, with a split-off energy of 422 meV, though the levels' orbitals weren't examined.", "Without the coupling, the valence edge isn't a threefold level that lies clear of the other bands, so it gets no split-off energy."]}, "run_times": {"this_calculation": ["r²SCAN+SOC single point with band energies (18 atoms, 48 k-points, with a search for the band edges over many further k-points): 16 s on 16 vCPUs (AMD EPYC)."]}}